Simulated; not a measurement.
{"formula": "CaIr4Si3", "space_group": "P4/mmm", "property": "plasma frequency and Fermi velocity", "method": {"name": "r²SCAN", "program": "The DFT code and BoltzTraP2 26.3.1", "known_error": "In our tests on 28 metals, its plasma frequencies missed the measured ones by 13% in the median and were mostly too high, most of all in the magnets Fe and FeSn, at 1.7 and 2.6 times the measured."}, "notes": ["BoltzTraP2 interpolated the bands from 400 irreducible k-points. The sums over the Fermi surface are at 300 K, without spin–orbit coupling. The plasma frequency is Drude's, unscreened. All electrons are taken to have one mean free path λ, which isn't calculated. Correlations that make electrons heavier are left out."], "structure": {"cell": {"a": 4.038, "c": 7.793}, "sites": [["Ca", "1a", 0, 0, 0], ["Ir", "4i", 0, 0.5, 0.316], ["Si", "1b", 0, 0, 0.5], ["Si", "2h", 0.5, 0.5, 0.1621]], "relaxed_in": "r²SCAN", "starting_structure": "a calculated one from the Alexandria database"}, "values": {"plasma_frequency_eV": 5.1, "rms_fermi_velocity_1e5_m_per_s": 6.78, "resistivity_times_mean_free_path_1e-16_ohm_m2": 13.8, "lowest_plasma_frequency_eV": 4.72, "highest_plasma_frequency_eV": 5.28, "resistivity_times_mean_free_path_along_best_axis_1e-16_ohm_m2": 13.4, "resistivity_times_mean_free_path_along_worst_axis_1e-16_ohm_m2": 14.5}, "ground_state": {"method": "r²SCAN", "program": "dft", "energy_above_hull_meV_per_atom": 37, "magnetic_order": "none"}, "notes_on_the_results": {"notes": ["The plasma frequency is 5.28 eV in the ab plane and 4.72 along c, with a root mean square of 5.10. On their own k-mesh, these sums have 0.34 states per eV and atom at the Fermi level.", "The resistivity times λ is 13.4 × 10⁻¹⁶ Ω m² in the ab plane and 14.5 along c, with a harmonic mean of 13.8."]}, "run_times": {"this_property": ["r²SCAN single point with band energies, 2 runs (8 atoms, 384 k-points): 13 s (bands at 72 k-points) and 14 s (bands at 160 k-points) on 4 vCPUs (AMD EPYC).", "r²SCAN single point with band energies, 3 runs (8 atoms, 384 k-points): from 7 s (bands at 320 k-points) to 11 s (bands at 400 k-points) on 16 vCPUs (AMD EPYC), summing to 28 s.", "BoltzTraP2, band interpolation and Boltzmann transport, 3 runs (8 atoms, 9 bands): from 11 s (72 irreducible k-points) to 14 s (160 irreducible k-points) on 4 vCPUs (AMD EPYC), summing to 38 s.", "Together these used 12 vCPU-minutes."]}}